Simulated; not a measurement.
{"formula": "Al2C", "space_group": "P6_3/mmc", "property": "spin–orbit splittings at the band edges", "method": {"name": "r²SCAN with spin–orbit coupling", "program": "dft", "known_error": "In our tests on 11 semiconductors with no atom heavier than tellurium, r²SCAN's split-off energies were typically 5% under the measured ones (in Carrier and Wei, arXiv:cond-mat/0403409), while its gaps are usually too narrow, and its spin splittings have had only one test against measurement (Sakano et al., arXiv:1205.3005)."}, "notes": ["The bands, and so the gap, were made self-consistent with spin–orbit coupling, with no atom moved.", "The crystal has an inversion, which with time reversal keeps every level twofold, so no band's spins are split.", "Coordinates of k are in the reciprocal axes of the conventional cell."], "caution": "The crystal's structure or ground state is in some doubt; see the notes after the results.", "structure": {"cell": {"a": 3.121, "c": 9.332}, "sites": [["Al", "4f", "1/3", "2/3", 0.1096], ["C", "2a", 0, 0, 0]], "relaxed_in": "r²SCAN", "starting_structure": "a calculated one from the Alexandria database"}, "values": {"r²SCAN_gap_without_the_coupling_eV": 0.07, "r²SCAN_gap_with_the_coupling_eV": 0.07, "valence_top_at": "near k = (0.11, 0.1, 0)", "conduction_bottom_at": "M", "valence_spin_splitting_meV": 0, "valence_spin_splitting_coefficient_α_eV_Å": 0, "conduction_spin_splitting_meV": 0, "conduction_spin_splitting_coefficient_α_eV_Å": 0}, "ground_state": {"method": "r²SCAN", "program": "dft", "energy_above_hull_meV_per_atom": 101, "magnetic_order": "none"}, "notes_on_the_results": {"notes": ["Without the coupling, neither edge is a threefold level that lies clear of the other bands, so no split-off energy is given.", "The remaining notes are on the crystal's structure and ground state.", "In r²SCAN, a gap as narrow as this crystal's is often half the real one, or less."]}, "run_times": {"this_property": ["r²SCAN+SOC single point with band energies (6 atoms, 484 k-points, with a search for the band edges over many further k-points): 5 s on 16 vCPUs (AMD EPYC)."]}}